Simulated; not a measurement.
{"formula": "NaLiCe2Br8", "space_group": "P2/m", "property": "relaxed structure and formation energy", "method": {"name": "r²SCAN+U (U = 1 eV on Ce)", "program": "dft", "known_error": "On oxides and halides of Ce and uranium in our tests, it missed measured formation enthalpies by 0.04 eV per atom on average."}, "notes": ["A learned potential took the relaxation's first steps, and DFT finished it. No distortion of lower symmetry was looked for, except any that an order of spins or orbitals brings, so the crystal may be unstable against one.", "The hull is built from a list of measured and predicted phases of these elements, in the same method. Most of those were relaxed by a learned potential and then loosely by DFT, which in a few left the potential's cell as it was.", "The energies of the metals with a U, and of O₂, F₂ and Cl₂, each have a shift that is fitted to measured formation enthalpies.", "A label such as Br1 counts that element's sites, in the structure's order.", "The formation energy is relative to bcc Na, bcc Li, Ce's fitted energy and solid Br₂.", "Our list of phases has no other structure of this formula, so none was compared.", "The electrons with a U may settle in several states, and this is the lowest that a search found in this cell. The moment on Ce is the spin alone, without the orbital moment, which opposes the spin and is usually larger.", "In our tests on UO₂, CeO₂ and CeF₃, the gap in r²SCAN+U was about 1 to 3 eV too narrow (against the measured gaps in Chen and Kaltsoyannis, J. Phys. Chem. C 126, 11426, 2022; Lukens et al., Chemical Science, 2023; and Itoh et al., Journal of Luminescence, 2009).", "r²SCAN+U can choose the wrong magnetic order, or give one to a crystal that really has none."], "caution": "Some of these results are doubtful; see the notes after them.", "values": {"formation_energy_eV_per_atom": -2.038, "energy_above_hull_meV_per_atom": 50, "band_gap_eV": 2.06, "gap_is_direct": true, "least_direct_gap_eV": 2.06, "density_g_per_cm3": 3.9, "volume_Å3_per_atom": 33.72, "magnetic_order": "antiferromagnetic", "kind_of_order_is_decided_in_this_method": false, "net_moment_μB_per_formula_unit": 0.0, "dimensions_of_bonding": 3, "is_polar": false, "nearest_neighbours_Å": {"Li–Br": 2.77, "Ce–Br": 2.87, "Na–Br": 2.97}, "neighbours": {"Na": "6 Br (4 at 2.97 and 2 at 3.02 Å) [NaBr₆ octahedron, angles 76 to 104°]", "Li": "6 Br (4 at 2.77 and 2 at 2.96 Å) [LiBr₆ octahedron, angles 83 to 97°]", "Ce": "6 Br (2 at 2.87, 2 at 2.95 and 2 at 2.96 Å) [CeBr₆ octahedron, angles 82 to 96°]", "Br1": "2 Ce at 2.96 Å and 1 Na at 3.02 Å", "Br2": "2 Ce at 2.95 Å and 1 Li at 2.96 Å", "Br3": "1 Li at 2.77 Å, 1 Ce at 2.87 Å and 1 Na at 2.97 Å"}, "lowest_mixture_of_other_formulas": [{"formula": "CeBr3", "space_group": "P6_3/m", "share_of_atoms": 0.667, "formation_energy_eV_per_atom": -2.246, "structure_is_from": "the Materials Project"}, {"formula": "LiBr", "space_group": "P6_3mc", "share_of_atoms": 0.167, "formation_energy_eV_per_atom": -1.743, "structure_is_from": "the Materials Project"}, {"formula": "NaBr", "space_group": "Fm-3m", "share_of_atoms": 0.167, "formation_energy_eV_per_atom": -1.807, "structure_is_from": "the Materials Project"}], "energy_above_that_mixture_meV_per_atom": 50}, "structure": {"cell": {"a": 6.639, "b": 8.819, "c": 6.921, "beta": 93.03}, "sites": [["Na", "1a", 0, 0, 0], ["Li", "1b", 0, 0.5, 0], ["Ce", "2l", 0.5, 0.2536, 0.5], ["Br", "2m", 0.2706, 0, 0.6628], ["Br", "2n", 0.2658, 0.5, 0.6693], ["Br", "4o", 0.224, 0.2648, 0.1663]], "relaxed_in": "r²SCAN+U (U = 1 eV on Ce)", "before_relaxation": {"source": "a calculated one from the Alexandria database", "space_group": "P2/m", "cell": {"a": 6.774, "b": 8.811, "c": 7.024, "beta": 94.34}, "sites": [["Na", "1a", 0, 0, 0], ["Li", "1b", 0, 0.5, 0], ["Ce", "2l", 0.5, 0.254, 0.5], ["Br", "2m", 0.2812, 0, 0.6637], ["Br", "2n", 0.2756, 0.5, 0.6692], ["Br", "4o", 0.2198, 0.2666, 0.1711]]}}, "notes_on_the_results": {"notes": ["The lowest orders that were compared lie within 1 meV per magnetic atom of each other, so in this method the crystal would order only below about 10 K, if at all, unless other pairs of spins couple more strongly.", "Through its 6 Br, Na shares edges with 2 Li, and corners with 8 Ce. Through its 6 Br, Li shares edges with 2 Na, and corners with 8 Ce. Through its 6 Br, Ce shares edges with 2 Ce, and corners with 4 Na and 4 Li.", "The LiBr in the mixture lies 7 meV per atom below its usual form, which is in space group Fm-3m (COD 9008664).", "The magnetic order is undecided, since the lowest states are too close to rank with confidence.", "The gap depends on the order: in r²SCAN+U and on the same k-points, another state, with a net moment of 2.0 μB per formula unit, has a gap that is 0.06 eV narrower.", "Occupations of the f shells' natural orbitals, out of 1 for each spin, with U = 1 eV on Ce: Ce, majority 1.00, 0.04, 0.03 × 2, 0.01 × 3 and minority 0.03, 0.02 × 2, 0.01 × 3, 0.00.", "The band gap is direct, at the zone-boundary point k = (0.5, 0.5, −0.5). The valence bands are as high at the zone-boundary point k = (0, 0.5, 0), to within 0.01 eV. Here k is in the reciprocal axes of the conventional cell."]}, "run_times": {"relaxation_and_ground_state": ["The learned potential PET-MAD, first guess at the structure, which DFT may not use (12 atoms): 15 s on 4 vCPUs (AMD EPYC).", "r²SCAN+U single point, 14 runs: from 44 s (12 atoms, 16 k-points, light settings) to 2.5 min (12 atoms, 24 k-points, spin-polarised) on 4 vCPUs (Intel Xeon), summing to 19 min.", "r²SCAN+U single point, 12 runs (spin-polarised): from 16 s (24 atoms, 12 k-points, light settings) to 91 s (12 atoms, 96 k-points) on 16 vCPUs (Intel Xeon), summing to 8.5 min.", "r²SCAN+U search for the lowest filling of the orbitals, 2 runs (12 atoms, 8 k-points, spin-polarised, light settings): 67 to 75 s each on 4 vCPUs (Intel Xeon).", "r²SCAN+U relaxation (12 atoms, 24 k-points, spin-polarised, 6 steps): 81 s on 16 vCPUs (Intel Xeon).", "r²SCAN+U single point with band energies, 2 runs (12 atoms, 96 k-points, spin-polarised): 1.9 min (bands at 38 k-points) and 2.4 min (bands at 70 k-points) on 16 vCPUs (Intel Xeon).", "Together these used 5.2 vCPU-hours."]}}